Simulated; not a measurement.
{"material": "amorphous La₅₉Hf₄₁ oxynitride with 28% N", "nominal_atomic_percent": {"Hf": 16.43, "La": 23.64, "N": 16.78, "O": 43.15}, "how_its_cells_were_made": "The learned potential PET-MAD-S 1.6 cooled 6 melts of about 100 atoms (starting temperature 4400 to 4500 K) at 97 to 99 K/ps, with its pressure corrected to DFT's, to 45% of their starting temperature, and then to 300 K in a few ps. VASP, in r²SCAN+rVV10 without spin, then relaxed each glass's atoms and volume at 0 K. Springs kept the hot anions from pairing. So fast a quench leaves more disorder than a real glass has, and the composition may really crystallise or unmix.", "cell": "Number 3 of 6. One cell's values scatter about the glass's.", "atoms_in_the_cell": {"Hf": 17, "La": 23, "N": 17, "O": 43}, "structure": {"method": "A learned potential's quench, last relaxed in r²SCAN+rVV10 by our DFT code.", "cubic_cell_side_angstrom": 11.6, "positions_angstrom": {"Hf": [[1.7, 11.18, 6.52], [3.97, 6.96, 10.7], [3.14, 8.91, 5.27], [6.55, 3.39, 7.01], [2.21, 1.57, 11.34], [10.78, 5.29, 2.06], [8.94, 1.47, 6.46], [4.66, 11.36, 10.74], [7.75, 5.89, 0.44], [10.98, 11.09, 3.9], [5.02, 3.7, 10.84], [9.0, 8.37, 2.79], [6.71, 6.57, 8.82], [3.59, 1.93, 4.81], [0.38, 2.07, 2.04], [9.07, 2.21, 3.52], [5.62, 1.39, 1.53]], "La": [[0.61, 3.76, 5.56], [7.65, 0.04, 9.12], [3.0, 11.18, 2.56], [11.52, 7.48, 4.68], [5.04, 7.74, 2.82], [1.17, 8.03, 1.32], [10.21, 11.02, 0.44], [10.12, 7.81, 10.33], [4.04, 5.53, 6.07], [7.29, 7.31, 5.62], [5.07, 9.34, 7.9], [1.72, 9.79, 9.64], [2.96, 4.67, 2.1], [8.69, 2.74, 11.57], [1.3, 6.96, 7.79], [6.86, 11.27, 4.31], [3.31, 2.47, 8.16], [6.52, 4.15, 3.22], [11.18, 1.6, 9.15], [9.76, 9.68, 6.99], [9.62, 4.77, 8.07], [6.81, 9.3, 0.3], [0.84, 4.9, 10.62]], "N": [[9.35, 0.5, 4.67], [4.31, 1.8, 11.0], [4.82, 1.04, 3.38], [3.5, 4.99, 11.08], [7.43, 1.83, 2.31], [2.69, 9.47, 7.26], [8.9, 4.52, 1.51], [4.77, 3.01, 6.02], [10.7, 9.5, 2.61], [6.93, 5.38, 7.1], [0.19, 10.17, 5.55], [7.32, 8.17, 7.76], [5.02, 8.28, 5.4], [7.91, 2.91, 5.23], [0.24, 1.2, 0.17], [7.16, 9.3, 2.83], [11.27, 6.47, 0.49]], "O": [[8.54, 9.79, 10.48], [9.84, 0.17, 7.81], [2.77, 8.94, 3.25], [5.29, 3.56, 8.79], [10.58, 2.74, 6.97], [5.14, 11.53, 8.79], [4.48, 9.28, 10.3], [10.2, 1.01, 2.24], [3.2, 11.13, 5.07], [9.14, 8.57, 4.99], [1.68, 2.76, 9.79], [8.62, 7.77, 0.83], [9.35, 0.88, 10.42], [3.52, 7.27, 1.09], [2.66, 11.22, 11.32], [11.21, 6.06, 9.05], [4.92, 10.89, 1.23], [9.76, 6.57, 3.36], [7.91, 2.35, 8.09], [8.41, 6.13, 9.9], [5.11, 3.41, 1.48], [2.45, 2.03, 1.66], [4.63, 5.57, 3.79], [10.32, 3.62, 9.97], [6.94, 4.21, 11.12], [11.36, 8.77, 8.39], [0.91, 6.17, 3.03], [6.65, 6.2, 2.08], [6.1, 7.02, 10.96], [2.08, 1.67, 6.21], [0.11, 9.43, 11.31], [1.48, 0.21, 8.45], [2.06, 7.39, 10.12], [2.24, 7.12, 5.58], [7.44, 11.47, 6.57], [2.56, 3.49, 4.13], [0.67, 3.97, 1.27], [11.18, 5.81, 6.27], [6.61, 0.25, 11.29], [2.26, 4.6, 7.26], [0.97, 0.64, 3.44], [10.87, 3.34, 3.47], [4.66, 6.91, 8.62]]}}, "density": {"method": "The volume that VASP's r²SCAN+rVV10 gave after the learned potential's quench.", "known_error": "It was 4% from the measured density (root mean square) in 45 oxide glasses and dense films.", "g_per_cm3": 7.61}, "thermal_conductivity": {"method": "Calculated by the harmonic theory of Allen and Feldman, in r²SCAN+rVV10 without spin, by our plane-wave PAW DFT code. That relaxed the cell's atoms again at its volume, to 0.003 eV/Å, and found its force constants by perturbation theory, at 500 eV and Γ. They were interpolated to 4×4×4 wavevectors, with the long-ranged forces of the Born charges. A mode's diffusivity sums its couplings to the others by the heat flux, and we gave that sum's delta function a Gaussian's standard deviation of 0.9 meV, which is four spacings of the lower half of the modes. The modes have Bose–Einstein statistics, and the structure is frozen at every temperature. Anharmonicity, the long free paths of sound waves, any electrons' heat and a film's interfaces are left out.", "known_error": "It usually reads low, and it failed its check on films. For about 55 bulk oxide glasses at room temperature, it gave a median 0.8 of the measured value, and 0.65 to 1.1 for eight in ten. About a quarter of those were measured as diffusivities, which we multiplied by our own heat capacities. For 19 oxide and nitride films the median was 0.8 too, but that range was 0.5 to 1.6, and it predicted the changes between one laboratory's films no better than assuming none. In–Zn and In–Ga–Zn oxides read 0.45 to 0.75, and no oxide of Hf or Zr could be checked. Other temperatures are nearly unchecked, and the cold values can be much lower still, as Si₃N₄'s was at 100 K.", "at_300_k_w_per_m_k": 0.716, "along_x_y_and_z_at_300_k_w_per_m_k": [0.701, 0.681, 0.767], "by_temperature_w_per_m_k": {"100 K": 0.404, "150 K": 0.529, "200 K": 0.616, "250 K": 0.676, "300 K": 0.716, "400 K": 0.765, "500 K": 0.79, "600 K": 0.805}}, "dielectric_response": {"method": "Perturbation theory in r²SCAN+rVV10 by our DFT code, on a shifted 2×2×2 mesh, with the ions' part from the harmonic modes at Γ. One soft mode can dominate that part in a cell.", "known_error": "These weren't themselves checked against measurements. In 356 oxide cells both constants were a median 2% above those of a method in VASP, whose static constant erred by about 25% against measured oxides. That one was 1.6 to 1.8 times too high for five of nine films with much La or Zr, and only 0.4 to 0.6 of the four highest measured constants, those of Nb₂O₅, SrTa₂O₆, LaLuO₃ and a bismuth borate.", "electronic_dielectric_constant": 5.11, "static_dielectric_constant": 26.7, "mean_born_charges_e": {"Hf": 4.45, "La": 4.14, "N": -3.19, "O": -2.71}}, "run_times": ["r²SCAN+rVV10 relaxation, perturbation theory with a field and Allen–Feldman sums in our DFT code (100 atoms): 946 s on 16 vCPUs (AMD EPYC)."]}